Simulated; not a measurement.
{"formula": "In4GaSn", "space_group": "P4/mmm", "property": "Mössbauer parameters", "of": {"nucleus": "119Sn"}, "method": {"name": "r²SCAN", "program": "dft", "known_error": "In our tests its isomer shifts missed 27 measured ones by 0.12 mm/s on average, and its splittings were typically a quarter off, and too large for tin(II)."}, "notes": ["The parameters are for atoms at rest. Velocities are for the γ ray of 23.87 keV. The splitting has the sign of eQVzz, for the excited level's tabulated quadrupole moment Q of −132 mb (Stone, IAEA, INDC(NDS)-0833, 2021).", "The isomer shift is against CaSnO₃ or SnO₂, from the density at the nucleus by a straight line that is fitted to the measured shifts of 27 sites. How well it ranks similar crystals hasn't been tested.", "Spin–orbit coupling is left out, which can move the gradients at and beside In and Sn. In our tests it moved some heavy elements' by next to nothing, and Bi's in Bi₂Se₃ by over half.", "The remaining notes are on the crystal's structure and ground state.", "r²SCAN puts grey tin, the reference for Sn, about 0.1 eV per atom too far below white tin, the metal (against the real difference in Mehl et al., arXiv:2010.07168). So a metal's formation energy can be about 0.1 eV too high for each Sn atom, as our fit to measured intermetallics also finds, with a wide scatter. That changes its energy above the hull only where elemental Sn is a competing phase."], "values": {"sites": {"Sn": {"isomer_shift_mm_per_s": 2.81, "quadrupole_splitting_mm_per_s": -0.13, "Vzz_1e21_V_per_m2": 1.61, "asymmetry": 0, "Vzz_axis": "along c (towards a neighbouring In)"}}}, "structure": {"cell": {"a": 3.96, "c": 9.655}, "sites": [["In", "2g", 0, 0, 0.3265], ["In", "2h", 0.5, 0.5, 0.1569], ["Ga", "1a", 0, 0, 0], ["Sn", "1d", 0.5, 0.5, 0.5]], "relaxed_in": "r²SCAN", "starting_structure": "a calculated one from the Alexandria database"}, "ground_state": {"method": "r²SCAN", "program": "dft", "energy_above_hull_meV_per_atom": 93, "magnetic_order": "none"}, "notes_on_the_results": {"notes": ["At Sn, a coarser mesh of k-points changes the quadrupole splitting by 0.02 mm/s.", "By Löwdin's projections, Sn's valence shell holds 1.56 s and 2.30 p electrons, of which the p orbital along the axis of Vzz holds 0.75 electrons, and the two across it 0.77 each on average. These counts move charge from anions to cations, so they compare only between sites with like neighbours, and to about 0.03 electron. In our tests an imbalance of under 0.2 electron followed the gradient poorly. In a few test crystals an s electron was worth about +3.6 mm/s of shift, and a p electron −0.4."]}, "run_times": {"this_property": ["r²SCAN single point with electric field gradients (6 atoms, 2,700 k-points): 11 s on 16 vCPUs (AMD EPYC).", "r²SCAN single point with electric field gradients (6 atoms, 1,280 k-points): 23 s on 4 vCPUs (Intel Xeon).", "r²SCAN single point (6 atoms, 588 k-points): 15 s on 4 vCPUs (Intel Xeon).", "Together these used 5.5 vCPU-minutes."]}}